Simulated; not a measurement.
{"formula": "RhPt", "space_group": "I4_1/amd", "property": "optical response and colour of a metal", "method": {"name": "r²SCAN", "program": "dft", "known_error": "In our tests on 21 metals, its reflectance near 633 nm missed the measured one by 4 percentage points in the median, but by 19 to 28 in copper, TiN and AuAl₂, and in an earlier test by 38 in VN."}, "notes": ["The spectrum is that of independent particles, without local fields or spin–orbit coupling. The free electrons' damping isn't calculated, but taken as 0.1 eV. The transitions between bands are smeared by 0.1 eV, and their lifetimes, which would smooth peaks and dips, are left out.", "A reflectance is a flat surface's at normal incidence, and the colour is that of its mirror reflection in daylight. They and ε are means over polarisations. The film is free-standing and has that mean ε, and the sunlight is AM1.5G. The sphere is far smaller than the wavelength, and a value for a range is a mean over photon energy.", "The lowest plasmon is taken as the first energy at which ε₁ rises through zero with an ε₂ under 2, or under 5 if that zero is sharp."], "values": {"unscreened_plasma_energy_of_free_electrons_eV": 7.99, "least_unscreened_plasma_energy_over_polarisations_eV": 7.2, "polarisation_of_plasmon_and_onset": "across c", "lowest_plasmon_eV": null, "interband_onset_eV": null, "reflectance_percent": {"450 nm": 77, "550 nm": 80, "633 nm": 81, "650 nm": 81}, "permittivity_at_633_nm": {"ε1": -33, "ε2": 28}, "interband_ε2": {"0.5 eV": 166, "0.75 eV": 83, "1 eV": 58, "1.25 eV": 46, "1.5 eV": 38, "2 eV": 25, "3 eV": 12, "5 eV": 4.0}, "plasmonic_quality_−ε1/ε2_at_633_nm": 1.2, "colour_CIELAB": {"L*": 92, "a*": 0, "b*": 3, "C*": 3}, "sunlight_absorbed_by_an_opaque_piece_percent": 17, "daylight_through_a_10_nm_film_percent": 13, "width_of_hyperbolic_range_eV": 0.0, "absorption_of_a_small_sphere_in_water_um2_per_um3": {"400 to 700 nm": 7.5, "700 to 1350 nm": 1.5}, "mean_interband_ε2_from_800_to_2500_nm": 68}, "structure": {"origin_choice": 2, "cell": {"a": 3.867, "c": 7.756}, "sites": [["Rh", "4a", 0, 0.75, 0.125], ["Pt", "4b", 0, 0.25, 0.375]], "relaxed_in": "r²SCAN", "starting_structure": "a calculated one from the Open Quantum Materials Database"}, "ground_state": {"method": "r²SCAN", "program": "dft", "energy_above_hull_meV_per_atom": 0, "magnetic_order": "none"}, "notes_on_the_results": {"notes": ["The free electrons' plasma energy is 7.99 eV (8.4 across c and 7.2 along c). The plasmon is given for light polarised across c, where the crystal conducts best. That polarisation's ε₁ first rises through zero at 8.01 eV, but with an ε₂ of 2.6 that is too damped to count as a plasmon. With such a loss a zero counts only if its width is under a fifth of its energy, and this one's width is 5.01 eV. That polarisation has no plasmon up to 24 eV.", "For light polarised across c, the ε₂ of the transitions between bands is already over 1 at 0.3 eV, the lowest energy that is looked at, so no onset is given.", "The absorption of a small sphere of it in water has no strong, clear peak between 0.5 and 5 eV, but rises to 124 μm² per μm³ by 5 eV. The sphere's plasmon needs ε₁ near −3.5 and a small ε₂."]}, "run_times": {"this_property": ["r²SCAN single point with independent-particle optics (4 atoms, 1,024 k-points, 76 bands, k·p interpolation between the k-points): 82 s on 4 vCPUs (Intel Xeon)."]}}